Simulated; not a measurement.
{"material": "amorphous SiO₂/largely crystalline HfO₂ with an oxide layer of 75% Be and 25% Ca", "family": "dipole layers between amorphous silica and largely crystalline hafnia", "design": {"dopant": "Be", "codopant": "Ca", "share": 25}, "added_cations_1e14_per_cm2": {"Be": 5.44, "Ca": 1.81}, "method": "Learned potentials made this structure. NEP89 quenched the two films, and PET-MAD relaxed them, and then, with every mass set to 25 u, melted the middle of the stack at 5000 K, held it at 3200 K for 4.5 ps, cooled it to 1400 K in 9 ps and then to 100 K, and relaxed it. r²SCAN at 500 eV (PAW, Γ point, dipole correction) then relaxed it for up to 12 steps, towards 0.12 eV/Å. Atoms tagged 0 stayed where the potentials put them, and those tagged 2 moved as one body. The undoped stacks' and crystalline oxides' values were calculated beforehand in the DFT code, with the same PAW files. A threshold shift is the vacuum step of a blank, which is the same stack with a layer of HfO₂, less this stack's.", "check_against_measurements": "This method missed its check: for six elements, differences between mean shifts were 0.32 V off, where 0.25 was allowed and predicting no change gives 0.44. That supports a large change's direction, and not its size. The other quantities are unchecked. No measured shift was compared for Be. No measured shift was compared for Ca.", "limits": "There is no silicon channel, gate metal or fixed charge, and the layer was put at the interface by hand. The potentials have no explicit long-range electrostatics. PET-MAD's energies favour large dipoles more than r²SCAN's do, so it probably exaggerates differences between layers. The slab's free faces can set its gap. The melt's height is fixed by an assumed volume for each oxide, which the added thickness mostly repeats.", "note": "This is one small glass. Its step scatters from glass to glass by 0.6 to 1.2 V, depending on the layer, so only the mean of many is a prediction. A state's shares are as the DFT code divides it among the atoms, and another division would give other shares.", "zero_of_the_shifts": "The blank only adds HfO₂ to HfO₂, which should shift nothing, yet its vacuum step lies 0.26 ± 0.05 V from that of the stack with no layer, for an unknown cause. So the zero of these shifts is unsure by about that much, and those from the blank were mostly more negative than the measured ones. This layer's mean shift is negative from the blank and positive from the stack with no layer, so the calculation doesn't show which way it moves a threshold.", "threshold_shift_of_all_cells_V": {"mean": -0.222, "standard_error": 0.069, "cells": 128, "mean_from_the_stack_with_no_layer": 0.042}, "r2SCAN": {"vacuum_step_hafnia_less_silica_eV": -1.245, "slab_gap_eV": 4.143, "highest_filled_state_shares": {"O": 0.95, "Si": 0.01, "Hf": 0.05, "Ca": 0.0, "Be": 0.0}, "lowest_empty_state_shares": {"O": 0.43, "Si": 0.0, "Hf": 0.57, "Ca": 0.0, "Be": 0.0}, "threshold_shift_V": -0.374, "largest_force_left_eV_per_angstrom": 0.059, "dopants": {"Be": {"effective_coordination_number": 3.03, "oxygen_bond_angstrom": 1.558, "share_of_its_oxygens_on_Si": 0.62, "share_of_its_oxygens_on_Hf": 0.46}, "Ca": {"effective_coordination_number": 5.29, "oxygen_bond_angstrom": 2.382, "share_of_its_oxygens_on_Si": 0.54, "share_of_its_oxygens_on_Hf": 0.85}}, "Si_O_Si_bridges": 38, "oxygens_on_one_Si": 20, "O_O_bonds": 0}, "structure_from_the_learned_potentials": {"cell_angstrom": [10.5, 10.5, 28.0], "elements": "O O O O O O Si Si O Si Si O Si Si O O O Si O O O O O Si O Si O O O O O O Si O O Si Si Si O Si O O O O Si O O O Si O O Si Si Si O Si O O O Si O Si O O O Si O O O Si O O O Hf O Hf O O Hf O O O O O Hf Hf O O O O O O Hf O Hf O O O O Hf O O O O O O Hf Hf Hf Hf O O Hf O O O Hf Hf O O O Hf O O O Hf Hf Hf O Hf O O O Hf Hf O O Hf O O O O O Hf Ca Be Be Be O O Be O O O Be Be O O O Ca", "tags": "0100101101011100000011111000011001011101100101010000111000100011111111112112211222121222121121121111222111121211222221222121222221211211121121111111111111111111", "positions_angstrom": [[6.141, 8.973, 7.432], [0.353, 2.469, 14.899], [9.391, 1.949, 9.192], [10.166, 5.298, 6.386], [4.942, 2.557, 17.374], [6.963, 2.756, 8.545], [8.328, 3.162, 9.277], [1.828, 9.037, 11.552], [1.742, 6.793, 5.614], [4.642, 8.631, 10.525], [8.683, 5.002, 6.992], [8.784, 0.365, 11.327], [9.084, 5.021, 15.674], [1.763, 7.84, 14.533], [5.403, 3.307, 6.587], [3.148, 7.397, 7.791], [1.824, 9.548, 8.115], [3.17, 6.574, 6.386], [3.683, 3.306, 8.565], [4.172, 9.455, 9.182], [6.09, 8.885, 11.112], [9.579, 5.092, 11.16], [10.338, 7.763, 19.024], [3.158, 3.649, 10.068], [4.54, 7.026, 10.274], [0.199, 6.823, 6.136], [8.494, 9.266, 6.708], [4.538, 7.1, 5.658], [6.724, 8.22, 5.137], [0.412, 2.669, 11.45], [2.222, 2.158, 13.305], [7.877, 6.436, 6.771], [0.592, 8.653, 8.702], [1.728, 4.495, 10.182], [10.077, 9.801, 9.186], [9.014, 0.395, 9.715], [0.83, 4.746, 17.705], [6.799, 9.146, 17.225], [7.638, 0.006, 8.946], [7.965, 4.806, 11.419], [2.876, 8.853, 15.23], [3.407, 5.007, 6.638], [8.854, 4.558, 8.566], [1.671, 6.104, 17.459], [5.357, 8.448, 6.075], [7.479, 4.888, 12.974], [4.016, 9.436, 6.417], [6.576, 7.362, 13.434], [8.147, 7.855, 5.926], [7.968, 3.675, 6.307], [6.979, 1.038, 6.599], [7.304, 10.127, 7.42], [1.751, 1.768, 11.803], [5.322, 5.656, 10.067], [7.102, 9.985, 13.503], [4.506, 4.257, 7.554], [0.11, 7.644, 7.538], [5.345, 5.358, 8.467], [7.501, 1.97, 13.872], [3.329, 9.028, 7.866], [9.567, 7.525, 5.158], [6.842, 2.643, 6.935], [7.833, 3.326, 10.814], [8.214, 5.166, 17.019], [3.44, 8.974, 11.574], [8.617, 9.978, 12.704], [4.395, 4.49, 10.767], [1.41, 8.437, 13.025], [6.866, 5.764, 10.644], [0.526, 4.311, 11.307], [1.174, 8.245, 10.254], [1.423, 0.156, 11.703], [10.345, 3.661, 22.861], [3.421, 9.679, 17.014], [2.89, 1.007, 16.296], [10.344, 10.351, 21.336], [5.094, 9.233, 21.048], [8.904, 6.33, 14.679], [6.589, 3.855, 17.389], [5.093, 6.511, 20.849], [5.094, 3.981, 21.039], [6.842, 3.662, 22.859], [1.682, 3.383, 17.75], [8.594, 9.236, 21.043], [5.276, 1.183, 18.815], [6.844, 5.1, 21.329], [10.346, 6.467, 22.801], [10.342, 1.218, 22.813], [6.879, 0.068, 19.314], [1.593, 9.231, 21.044], [10.242, 5.131, 18.894], [8.195, 10.048, 17.243], [1.593, 7.759, 22.433], [6.525, 8.497, 15.775], [4.321, 2.312, 15.478], [8.595, 3.986, 21.047], [5.44, 10.146, 17.341], [2.258, 6.325, 14.612], [8.031, 2.26, 16.851], [5.135, 6.54, 18.738], [5.101, 1.26, 20.852], [8.594, 6.513, 20.846], [3.341, 8.907, 22.863], [3.851, 8.041, 18.281], [1.671, 9.114, 17.813], [3.331, 0.445, 18.962], [1.498, 4.023, 14.401], [1.594, 2.512, 22.438], [10.17, 9.214, 17.533], [5.093, 7.76, 22.436], [3.373, 5.696, 19.325], [9.576, 0.09, 13.893], [10.346, 5.098, 21.33], [3.344, 6.464, 22.805], [1.598, 6.508, 20.847], [10.342, 8.908, 22.86], [3.344, 10.345, 21.335], [8.483, 1.34, 18.669], [6.843, 6.468, 22.804], [6.844, 8.909, 22.862], [8.595, 1.266, 20.852], [1.174, 1.491, 18.362], [1.596, 3.979, 21.043], [9.059, 7.586, 16.9], [3.345, 3.658, 22.86], [3.345, 5.097, 21.33], [8.593, 7.763, 22.431], [5.095, 2.514, 22.434], [3.346, 1.216, 22.804], [9.084, 1.707, 15.191], [1.59, 1.259, 20.855], [6.896, 5.363, 19.176], [6.83, 7.907, 18.34], [6.844, 10.351, 21.337], [8.648, 6.55, 18.639], [10.211, 10.472, 19.178], [1.079, 4.849, 12.715], [8.594, 2.513, 22.438], [8.687, 3.765, 14.814], [0.14, 4.797, 16.123], [6.848, 1.219, 22.812], [10.101, 2.464, 18.885], [5.055, 1.002, 14.32], [1.961, 7.301, 18.925], [4.566, 5.813, 15.01], [9.568, 7.503, 15.473], [6.662, 8.668, 14.3], [7.674, 6.31, 13.638], [2.915, 2.207, 10.76], [3.359, 3.948, 14.937], [6.445, 0.868, 13.808], [6.05, 3.733, 15.25], [6.834, 2.614, 19.019], [0.089, 0.647, 16.737], [7.03, 8.17, 12.056], [7.228, 3.507, 14.174], [8.585, 8.425, 12.276], [5.263, 5.446, 17.117], [0.374, 8.272, 15.361], [1.377, 0.361, 14.535]]}, "structure_after_r2SCAN": {"cell_angstrom": [10.5, 10.5, 28.0], "elements": "O O O O O O Si Si O Si Si O Si Si O O O Si O O O O O Si O Si O O O O O O Si O O Si Si Si O Si O O O O Si O O O Si O O Si Si Si O Si O O O Si O Si O O O Si O O O Si O O O Hf O Hf O O Hf O O O O O Hf Hf O O O O O O Hf O Hf O O O O Hf O O O O O O Hf Hf Hf Hf O O Hf O O O Hf Hf O O O Hf O O O Hf Hf Hf O Hf O O O Hf Hf O O Hf O O O O O Hf Ca Be Be Be O O Be O O O Be Be O O O Ca", "tags": "0100101101011100000011111000011001011101100101010000111000100011111111112112211222121222121121121111222111121211222221222121222221211211121121111111111111111111", "positions_angstrom": [[6.141, 8.973, 7.432], [0.365, 2.614, 14.78], [9.391, 1.949, 9.192], [10.166, 5.298, 6.386], [4.952, 2.73, 17.21], [6.963, 2.756, 8.545], [8.33, 3.16, 9.274], [1.844, 9.079, 11.521], [1.742, 6.793, 5.614], [4.652, 8.653, 10.524], [8.683, 5.002, 6.992], [8.807, 0.406, 11.307], [9.106, 5.158, 15.575], [1.772, 7.943, 14.482], [5.403, 3.307, 6.587], [3.148, 7.397, 7.791], [1.824, 9.548, 8.115], [3.17, 6.574, 6.386], [3.683, 3.306, 8.565], [4.172, 9.455, 9.182], [6.106, 8.943, 11.073], [9.61, 5.119, 11.09], [10.332, 7.983, 18.893], [3.182, 3.67, 10.06], [4.561, 7.046, 10.288], [0.199, 6.823, 6.136], [8.494, 9.266, 6.708], [4.538, 7.1, 5.658], [6.724, 8.22, 5.137], [0.448, 2.71, 11.427], [2.273, 2.218, 13.266], [7.877, 6.436, 6.771], [0.592, 8.653, 8.702], [1.759, 4.519, 10.137], [10.077, 9.801, 9.186], [9.019, 0.401, 9.7], [0.849, 4.947, 17.608], [6.792, 9.351, 17.123], [7.638, 0.006, 8.946], [8.0, 4.859, 11.353], [2.894, 8.971, 15.135], [3.407, 5.007, 6.638], [8.854, 4.558, 8.566], [1.655, 6.326, 17.344], [5.357, 8.448, 6.075], [7.524, 5.01, 12.898], [4.016, 9.436, 6.417], [6.573, 7.455, 13.391], [8.147, 7.855, 5.926], [7.968, 3.675, 6.307], [6.979, 1.038, 6.599], [7.304, 10.127, 7.42], [1.788, 1.81, 11.78], [5.337, 5.678, 10.055], [7.127, 10.07, 13.437], [4.506, 4.257, 7.554], [0.11, 7.644, 7.538], [5.345, 5.358, 8.467], [7.54, 2.084, 13.775], [3.329, 9.028, 7.866], [9.567, 7.525, 5.158], [6.842, 2.643, 6.935], [7.844, 3.358, 10.807], [8.225, 5.333, 16.905], [3.456, 8.991, 11.578], [8.653, 10.031, 12.682], [4.416, 4.512, 10.759], [1.387, 8.492, 12.974], [6.896, 5.795, 10.569], [0.558, 4.346, 11.259], [1.192, 8.255, 10.241], [1.454, 0.2, 11.656], [10.351, 3.914, 22.729], [3.44, 9.857, 16.889], [2.906, 1.176, 16.165], [10.349, 10.604, 21.204], [5.1, 9.486, 20.916], [8.939, 6.47, 14.584], [6.583, 4.033, 17.253], [5.099, 6.764, 20.717], [5.1, 4.234, 20.907], [6.848, 3.915, 22.726], [1.722, 3.594, 17.643], [8.599, 9.489, 20.911], [5.275, 1.401, 18.682], [6.849, 5.353, 21.197], [10.352, 6.72, 22.669], [10.347, 1.471, 22.681], [6.886, 0.287, 19.182], [1.599, 9.484, 20.912], [10.253, 5.349, 18.78], [8.191, 10.247, 17.098], [1.599, 8.012, 22.301], [6.45, 8.654, 15.707], [4.356, 2.444, 15.307], [8.6, 4.239, 20.915], [5.448, 10.363, 17.228], [2.256, 6.425, 14.559], [8.038, 2.444, 16.739], [5.134, 6.735, 18.598], [5.107, 1.513, 20.72], [8.6, 6.766, 20.714], [3.346, 9.16, 22.731], [3.867, 8.245, 18.146], [1.679, 9.342, 17.692], [3.331, 0.662, 18.847], [1.528, 4.176, 14.356], [1.6, 2.765, 22.306], [10.17, 9.402, 17.402], [5.099, 8.013, 22.304], [3.375, 5.912, 19.189], [9.599, 0.159, 13.86], [10.352, 5.351, 21.198], [3.35, 6.718, 22.673], [1.604, 6.761, 20.715], [10.348, 9.161, 22.728], [3.349, 10.598, 21.203], [8.492, 1.558, 18.549], [6.849, 6.721, 22.672], [6.85, 9.162, 22.73], [8.601, 1.519, 20.72], [1.193, 1.688, 18.239], [1.601, 4.232, 20.911], [9.021, 7.784, 16.778], [3.351, 3.912, 22.728], [3.35, 5.35, 21.198], [8.599, 8.017, 22.299], [5.101, 2.767, 22.302], [3.352, 1.47, 22.672], [9.116, 1.839, 15.11], [1.596, 1.512, 20.723], [6.897, 5.586, 19.051], [6.831, 8.123, 18.245], [6.85, 10.604, 21.205], [8.631, 6.753, 18.507], [10.217, 10.697, 19.044], [1.103, 4.93, 12.648], [8.6, 2.766, 22.306], [8.715, 3.902, 14.723], [0.156, 4.949, 16.034], [6.854, 1.472, 22.68], [10.116, 2.68, 18.722], [5.093, 1.115, 14.169], [1.966, 7.53, 18.796], [4.615, 5.951, 14.868], [9.574, 7.652, 15.379], [6.624, 8.78, 14.236], [7.718, 6.437, 13.545], [2.957, 2.231, 10.746], [3.41, 4.085, 14.787], [6.489, 0.98, 13.685], [6.079, 3.883, 15.114], [6.827, 2.835, 18.895], [0.088, 0.832, 16.607], [7.045, 8.266, 12.03], [7.269, 3.62, 14.078], [8.61, 8.474, 12.25], [5.269, 5.632, 16.983], [0.396, 8.392, 15.307], [1.392, 0.481, 14.477]]}, "run_times": ["melt and quench of 2 cells with the learned potential PET-MAD, 64 runs (160 atoms): 3,147 to 11,234 s each on 4 vCPUs (AMD EPYC, Intel Xeon).", "r²SCAN relaxation, 128 runs (160 atoms): 100 to 1,109 s each on 16 vCPUs (AMD EPYC, Intel Xeon).", "HSE06 single point, 4 runs (160 atoms): 388 to 697 s each on 16 vCPUs (AMD EPYC, Intel Xeon)."]}